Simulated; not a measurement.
{"title": "On MnCl₂(10-14), one Mn atom takes 2 OCH₃ in exchange for the surface's halide", "sort": "ligand exchange", "process": "A model of a step in thermal atomic layer etching. Materials and reagents are varied systematically, so this pair needn't be a known or workable etch.", "surface": "MnCl₂(10-14). The reacting atom is one of the top Mn atoms, chosen for its low coordination. It starts with 5 Cl as neighbours, of which no Cl is terminal.", "notation": "Each energy is that of its equation's right side less the left, so it's negative where energy is released. What isn't in square brackets is a gas.", "series": [{"series": "On chlorides, heavier halides and chlorinated surfaces, a metal atom takes 2 OCH₃ in exchange for the surface's halide", "what_changes": "the surface", "here": "MnCl₂(10-14)"}, {"series": "On the (10-14) face of a dichloride of the CdCl₂ type, a metal atom takes 2 OCH₃ in exchange for the surface's halide", "what_changes": "the compound", "here": "MnCl₂"}, {"series": "On MnCl₂(10-14), one Mn atom takes 2 of an anionic ligand in exchange for the surface's halide", "what_changes": "the ligand", "here": "OCH₃"}, {"series": "On MnCl₂(10-14), one Mn atom takes one OCH₃ after another", "what_changes": "their number", "here": 2}, {"series": "On chlorides, heavier halides and chlorinated surfaces, a metal atom takes as many OCH₃ as its valence", "what_changes": "the surface", "here": "MnCl₂(10-14)"}], "method": {"slab": "The slab was cut from the crystal, at r²SCAN+rVV10's lattice, as a stoichiometric and nonpolar one whose ending the learned potential PET-MAD chose. Both its sides were relaxed in r²SCAN+rVV10 before its lowest atoms were held. Its ions start in high spin, all parallel. The searches for lower electronic states keep that order, and no Hubbard U is used. For this record DFT relaxed all but the 18 held atoms of the slab's 72 (Mn₂₄Cl₄₈), in a periodic cell of 13.15 by 13.15 Å at 66° (1.58 nm²) that is 27.5 Å high.", "dft": "Plane-wave PAW DFT in our DFT code, with a cutoff of 570 eV (around which the plane waves fade out), the Γ point alone, Gaussian smearing of 0.02 eV and a dipole correction. Each gas is one molecule in a box, at the same cutoff. Structures were converged on r²SCAN+rVV10's own forces, to 0.03 eV/Å unless a doubt says otherwise, by our optimiser, in which a learned potential only chooses the next point. Each energy is then a single point with a search for lower electronic states, magnetic ones included. The values in HSE06-D3(BJ), rev-vdW-DF2, RPBE and ωB97M-V are such single points on r²SCAN+rVV10's structures, and not those methods' own minima or saddles. RPBE has no dispersion term, so can put a state that dispersion binds, as it does a large adsorbed molecule, far too high.", "search": "Each changed surface was searched with the potential PET-MAD-S 1.6, learned from r²SCAN without spin, with D3(BJ) added, in 144 to 480 relaxations from random starts, short hot dynamics, ligands placed anew and hops of anions. That potential was shown Mg in place of Mn. The lowest forms were then annealed and ranked again by a second learned potential, for further starts. Only forms in which every ligand is whole and bonded to the reacting atom, and no other metal atom has moved by over 1.6 Å, were counted. Those counts include a deeper search, from new starts and with more moves of anions, for the surface with 2 OCH₃ on its Mn atom and 2 Cl fewer and the surface without its Mn atom and 2 Cl. The vacancy was also searched without the limit on moves, which gained 0.1 eV at most. Molecules' shapes and spins were searched with the learned potential OrbMol-v2. DFT relaxed the lowest one or few of each, and its own lowest is given. A lower form may exist.", "crystal": "The bulk crystal is MnCl₂ in the space group R-3m, relaxed in r²SCAN+rVV10, with a 7×7×7 mesh of k-points. It starts as a ferromagnet, and its largest moment in μB ends at 4.6 in HSE06-D3(BJ), 4.6 in RPBE, 4.5 in rev-vdW-DF2, 4.6 in r²SCAN+rVV10 and 4.6 in ωB97M-V."}, "known_errors": ["This sort missed our check against the temperatures at which chlorosilanes and TiCl₄ begin to etch fluoride powders, which tests only an order. Over 17 cases, the energy of an atom's whole removal from one flat face in r²SCAN+rVV10 put 28 of 38 like pairs (74%) in the measured order, where the mark was 75% and chance gives 50%. Those cases rest on seven slabs, and no other ligand or sort of surface was tested.", "A search with twice the effort and another seed led DFT to a form of one of the changed surfaces over 0.1 eV lower in 11 of 46 repeated cases (by up to 1.33 eV). Those repeats were made without any deeper search. On halides, slabs with 1.5 to 2.1 times the atoms changed 12 cases' energies by 0.076 eV on average (2.1% of their mean size), and by at most 0.22. VASP, on the same structures and where it found the same total moments, changed 26 cases' energies by 0.035 eV on average (1.3% of their mean size), and by at most 0.18. A finer k-mesh changed 24 cases' energies by 0.007 eV on average (0.2% of their mean size), and by at most 0.08.", "With two or more ligands on the atom, one search alone can miss a far lower form. ", "Molecules and crystals passed our check of the changes between like cases, against measured or tabulated enthalpies, which include the vibrations that these energies lack. r²SCAN+rVV10's mean errors, with their shares of the enthalpies' mean size, were 0.17 eV (5%) for 19 sublimations of halides, 0.10 eV (9%) for 13 gaseous dimers and adducts, 0.31 eV (33%) for 9 gas reactions that each exchange two to four F for Cl (half of it from InF₃ alone) and 0.33 eV (35%) for 4 reactions that form gaseous acetylacetonates. In the first two groups its values mostly lie above the enthalpies. On r²SCAN+rVV10's structures the four shares were 4, 8, 50 and 52% in HSE06-D3(BJ); 11, 10, 39 and 46% in rev-vdW-DF2; 43, 42, 41 and 53% in RPBE; 4, 5, 35 and 24% in ωB97M-V.", "Energies are electronic ones, extrapolated to no smearing, with no zero-point, thermal or entropy terms and no spin–orbit coupling. They hold for this slab and coverage, and the slab's size wasn't varied for this case.", "These are differences between minima. No barrier was calculated, nor any decomposition of the ligands, and each gas is the one written molecule, though some would condense or form larger ones."], "values": [{"quantity": "energy to take up the last ligand from its acid", "definition": "[the surface with 1 OCH₃ on its Mn atom and 1 Cl fewer] + CH₃OH → [the surface with 2 OCH₃ on its Mn atom and 2 Cl fewer] + HCl", "eV": {"r²SCAN+rVV10": 0.51, "HSE06-D3(BJ)": 0.6, "rev-vdW-DF2": 0.46, "RPBE": 0.62, "ωB97M-V": 0.52}, "agreement": "The 4 methods with dispersion agree on the sign, and span 0.14 eV, or 27% of r²SCAN+rVV10's value. RPBE, without dispersion, has the same sign as r²SCAN+rVV10."}, {"quantity": "energy for the atom to leave with its ligands", "definition": "[the surface with 2 OCH₃ on its Mn atom and 2 Cl fewer] → [the surface without its Mn atom and 2 Cl] + Mn(OCH₃)₂", "eV": {"r²SCAN+rVV10": 3.61, "HSE06-D3(BJ)": 3.75, "rev-vdW-DF2": 2.95, "RPBE": 1.52, "ωB97M-V": 4.02}, "agreement": "The 4 methods with dispersion agree on the sign, and span 1.07 eV, or 30% of r²SCAN+rVV10's value. RPBE, without dispersion, has the same sign as r²SCAN+rVV10."}, {"quantity": "energy for the atom to leave as its plain halide", "definition": "[the starting surface] → [the surface without its Mn atom and 2 Cl] + MnCl₂", "eV": {"r²SCAN+rVV10": 2.81, "HSE06-D3(BJ)": 3.01, "rev-vdW-DF2": 2.31, "RPBE": 1.07, "ωB97M-V": 3.09}, "agreement": "The 4 methods with dispersion agree on the sign, and span 0.78 eV, or 28% of r²SCAN+rVV10's value. RPBE, without dispersion, has the same sign as r²SCAN+rVV10."}, {"quantity": "energy of the whole removal from this site", "definition": "[the starting surface] + 2 CH₃OH → [the surface without its Mn atom and 2 Cl] + Mn(OCH₃)₂ + 2 HCl", "eV": {"r²SCAN+rVV10": 4.58, "HSE06-D3(BJ)": 4.93, "rev-vdW-DF2": 3.83, "RPBE": 2.76, "ωB97M-V": 5.01}, "agreement": "The 4 methods with dispersion agree on the sign, and span 1.18 eV, or 26% of r²SCAN+rVV10's value. RPBE, without dispersion, has the same sign as r²SCAN+rVV10."}, {"quantity": "energy of the whole removal from the bulk crystal", "definition": "[one Mn atom's share of the bulk crystal] + 2 CH₃OH → Mn(OCH₃)₂ + 2 HCl", "eV": {"r²SCAN+rVV10": 4.06, "HSE06-D3(BJ)": 4.33, "rev-vdW-DF2": 3.42, "RPBE": 2.55, "ωB97M-V": 4.39}, "agreement": "The 4 methods with dispersion agree on the sign, and span 0.97 eV, or 24% of r²SCAN+rVV10's value. RPBE, without dispersion, has the same sign as r²SCAN+rVV10."}], "states": {"about": "All of these are r²SCAN+rVV10's, unless a key names another method. An atom's number is its place in the cell, and a bonded neighbour is any atom within about 1.3 times the sum of the covalent radii. Atoms' moments are Hirshfeld's. A slab's gap and edges are those of the whole thin slab at its k-points, surface states and underside included, so they aren't the material's own. Where a molecule has no bound empty level, its LUMO is a state of its box. The dipole is the whole cell's, and is positive where its positive end is on top. Numbers differ from state to state. Positions are those of the reacting atom, its ligands and their bonded neighbours, or of the atoms around a vacancy, with the vacuum along +z.", "each": [{"state": "the starting surface", "formula": "Mn₂₄Cl₄₈", "bonded_neighbours_Å": {"Mn10": "Cl62 2.41, Cl61 2.41, Cl28 2.46, Cl59 2.59, Cl60 2.59"}, "bonds_that_tie_it_to_the_surface_Å": {"Mn10": [2.41, 2.41, 2.46, 2.59, 2.59]}, "bader_charges_e": {"Mn10": 1.41}, "moments_muB": {"cell": 120.0, "Mn10": 4.63, "sizes on the other Mn": "4.61 to 4.63"}, "gap_eV": {"r²SCAN+rVV10": 2.5, "HSE06-D3(BJ)": 4.2}, "band_edges_from_the_vacuum_eV": {"r²SCAN+rVV10": {"highest_filled": -6.2, "lowest_empty": -3.71}, "HSE06-D3(BJ)": {"highest_filled": -7.09, "lowest_empty": -2.89}}, "dipole_e_Å": 0.0, "positions_Å": "Mn10 12.88 0.41 13.81; Cl28 13.06 0.14 11.37; Cl59 15.41 -0.12 13.95; Cl60 12.34 -2.12 13.95; Cl61 13.61 2.65 14.31; Cl62 10.54 0.65 14.31"}, {"state": "the surface with 1 OCH₃ on its Mn atom and 1 Cl fewer", "formula": "Mn₂₄CH₃OCl₄₇", "other_starts_relaxed_by_dft_lie_higher_by_eV": [0.02, 0.03, 0.06], "bonded_neighbours_Å": {"Mn10": "O72 2.22, Cl60 2.41, Cl28 2.46, Cl61 2.46, Cl59 2.59"}, "bonds_that_tie_it_to_the_surface_Å": {"Mn10": [2.41, 2.46, 2.46, 2.59]}, "ligands'_bonds_to_metal_atoms_Å": ["OCH₃: O72–Mn10 2.22, O72–Mn22 2.22, O72–Mn23 2.11"], "rise_from_its_starting_place_Å": -0.07, "bader_charges_e": {"Mn10": 1.43, "O72": -1.27, "sum over the ligands": -0.73}, "moments_muB": {"cell": 120.0, "Mn10": 4.63, "O72": 0.17, "sizes on the other Mn": "4.60 to 4.64"}, "gap_eV": {"r²SCAN+rVV10": 2.37, "HSE06-D3(BJ)": 4.14}, "dipole_e_Å": 0.09}, {"state": "the surface with 2 OCH₃ on its Mn atom and 2 Cl fewer", "formula": "Mn₂₄C₂H₆O₂Cl₄₆", "other_starts_relaxed_by_dft_lie_higher_by_eV": [0.01, 0.09], "bonded_neighbours_Å": {"Mn10": "O71 2.01, O76 2.22, Cl60 2.48, Cl28 2.48, Cl59 2.63"}, "bonds_that_tie_it_to_the_surface_Å": {"Mn10": [2.48, 2.48, 2.63]}, "ligands'_bonds_to_metal_atoms_Å": ["OCH₃: O71–Mn10 2.01, O71–Mn22 2.01", "OCH₃: O76–Mn10 2.22, O76–Mn22 2.21, O76–Mn23 2.08"], "rise_from_its_starting_place_Å": -0.03, "bader_charges_e": {"Mn10": 1.46, "O71": -1.26, "O76": -1.27, "sum over the ligands": -1.42}, "moments_muB": {"cell": 120.0, "Mn10": 4.63, "O71": 0.17, "O76": 0.17, "sizes on the other Mn": "4.59 to 4.64"}, "gap_eV": {"r²SCAN+rVV10": 1.92, "HSE06-D3(BJ)": 3.75}, "band_edges_from_the_vacuum_eV": {"r²SCAN+rVV10": {"highest_filled": -5.35, "lowest_empty": -3.43}, "HSE06-D3(BJ)": {"highest_filled": -6.37, "lowest_empty": -2.62}}, "dipole_e_Å": 0.23, "positions_Å": "Mn10 13.12 0.40 13.78; Mn22 15.86 2.19 13.78; Mn23 15.52 -0.28 11.42; Cl28 13.01 0.15 11.31; Cl59 12.46 -2.14 13.94; Cl60 10.72 0.64 14.32; O71 13.97 2.08 14.47; C72 13.27 3.12 15.15; H73 12.23 3.15 14.84; H74 13.31 2.96 16.24; H75 13.73 4.09 14.93; O76 15.29 0.08 13.46; C77 15.88 -0.83 14.40; H78 16.96 -0.86 14.28; H79 15.66 -0.51 15.43; H80 15.48 -1.84 14.26"}, {"state": "CH₃OH", "formula": "CH₄O", "bonded_neighbours_Å": {"H1": "O2 0.96"}, "bader_charges_e": {"H1": 0.56, "O2": -1.11}}, {"state": "HCl", "formula": "HCl", "bonded_neighbours_Å": {"H1": "Cl2 1.28"}, "bader_charges_e": {"H1": 0.29, "Cl2": -0.29}}, {"state": "the surface without its Mn atom and 2 Cl", "formula": "Mn₂₃Cl₄₆", "bonded_neighbours_Å": {"Cl27": "Mn22 2.41, Mn23 2.41", "Cl58": "Mn21 2.30, Mn22 2.53", "Cl59": "Mn14 2.30, Mn23 2.53", "Mn22": "Cl27 2.41, Cl58 2.53, Cl52 2.53, Cl57 2.61, Cl48 2.61, Cl46 2.66", "Mn23": "Cl27 2.41, Cl59 2.53, Cl52 2.53, Cl44 2.61, Cl55 2.61, Cl50 2.66", "Mn21": "Cl58 2.30, Cl63 2.35, Cl57 2.43, Cl56 2.44", "Mn14": "Cl59 2.30, Cl60 2.35, Cl44 2.43, Cl45 2.44"}, "moments_muB": {"cell": 115.0, "sizes on the other Mn": "4.60 to 4.63"}, "gap_eV": {"r²SCAN+rVV10": 2.47, "HSE06-D3(BJ)": 4.17}, "dipole_e_Å": 0.17, "positions_Å": "Mn14 9.83 -2.12 13.86; Mn21 16.43 2.19 13.86; Mn22 15.44 -0.28 11.58; Mn23 12.49 -2.21 11.58; Cl27 13.07 0.13 11.41; Cl58 15.49 0.10 14.08; Cl59 12.12 -2.10 14.08"}, {"state": "Mn(OCH₃)₂", "formula": "MnC₂H₆O₂", "bonded_neighbours_Å": {"Mn1": "O2 1.80, O7 1.80"}, "bader_charges_e": {"Mn1": 1.34, "O2": -1.24, "O7": -1.24}, "moments_muB": {"molecule": 5.0, "Mn1": 4.66, "O2": 0.14, "O7": 0.13}, "homo_lumo_gap_eV": {"r²SCAN+rVV10": 2.8, "HSE06-D3(BJ)": 3.86}, "positions_Å": "Mn1 8.27 8.90 9.61; O2 8.70 7.57 8.47; C3 8.68 7.19 7.13; H4 7.73 7.45 6.64; H5 9.49 7.68 6.57; H6 8.82 6.11 7.05; O7 8.15 10.08 10.96; C8 7.26 10.93 11.63; H9 6.33 10.41 11.91; H10 7.72 11.31 12.55; H11 6.99 11.79 11.01"}, {"state": "MnCl₂", "formula": "MnCl₂", "bonded_neighbours_Å": {"Mn1": "Cl2 2.16, Cl3 2.16"}, "bader_charges_e": {"Mn1": 1.31, "Cl3": -0.66}, "moments_muB": {"molecule": 5.0, "Mn1": 4.75, "Cl2": 0.13, "Cl3": 0.13}}]}, "run_times": ["r²SCAN+rVV10 relaxation in our DFT code, with the learned potential PET-MAD choosing the steps, 10 runs (69 to 80 atoms): 179 to 653 s each on 16 vCPUs (AMD EPYC, Intel Xeon).", "r²SCAN+rVV10 single point in our DFT code, with a search for lower electronic states, 10 runs (69 to 80 atoms): 123 to 321 s each on 16 vCPUs (AMD EPYC, Intel Xeon, Intel Xeon 6975P-C).", "search for low forms with the learned potential PET-MAD and D3(BJ), 7 runs (69 to 80 atoms): 584 to 1,474 s each on 16 vCPUs (AMD EPYC, Intel Xeon).", "search for low forms with the learned potential PET-MAD and D3(BJ) (72 atoms): 858 s on 32 vCPUs (AMD EPYC).", "rev-vdW-DF2 single point in our DFT code, with a search for lower electronic states, 5 runs (69 to 80 atoms): 45 to 235 s each on 16 vCPUs (AMD EPYC, Intel Xeon).", "RPBE single point in our DFT code, with a search for lower electronic states, 5 runs (69 to 80 atoms): 33 to 126 s each on 16 vCPUs (AMD EPYC, Intel Xeon).", "HSE06-D3(BJ) single point in our DFT code, with a search for lower electronic states, 3 runs (69 to 72 atoms): 20 to 24 s each on one H200.", "ωB97M-V single point in our DFT code, with a search for lower electronic states, 2 runs (69 to 72 atoms): 53 to 66 s each on one H200.", "anneals by molecular dynamics, and relaxations with a learned potential, and not DFT, 4 runs (69 to 80 atoms): 47 to 120 s each on one shared H100.", "HSE06-D3(BJ) single point in our DFT code, with a search for lower electronic states, 2 runs (76 to 80 atoms): 471 to 649 s each on 16 vCPUs (AMD EPYC, Intel Xeon).", "a run of our DFT code that needed more memory, 2 runs (76 to 80 atoms): 947 to 1,854 s each on 16 vCPUs (AMD EPYC, Intel Xeon).", "ωB97M-V single point in our DFT code, with a search for lower electronic states, 2 runs (76 to 80 atoms): 1,122 to 1,161 s each on 32 vCPUs (AMD EPYC).", "search for a molecule's low forms with the learned potential OrbMol-v2, 4 runs (2 to 11 atoms): 9 to 93 s each on 8 vCPUs (AMD EPYC, Intel Xeon).", "r²SCAN+rVV10 relaxation of a molecule in our DFT code, with the learned potential OrbMol-v2 choosing the steps, 4 runs (2 to 11 atoms): 13 to 182 s each on 16 vCPUs (AMD EPYC).", "r²SCAN+rVV10 single point of a molecule in our DFT code, with a search for lower electronic states, 3 runs (2 to 6 atoms): 37 to 61 s each on 8 vCPUs (AMD EPYC).", "rev-vdW-DF2 single point of a molecule in our DFT code, with a search for lower electronic states, 3 runs (2 to 6 atoms): 20 to 35 s each on 8 vCPUs (AMD EPYC).", "RPBE single point of a molecule in our DFT code, with a search for lower electronic states, 3 runs (2 to 6 atoms): 9 to 20 s each on 8 vCPUs (AMD EPYC).", "HSE06-D3(BJ) single point of a molecule in our DFT code, with a search for lower electronic states, 2 runs (2 to 6 atoms): 17 to 24 s each on 8 vCPUs (AMD EPYC).", "ωB97M-V single point of a molecule in our DFT code, with a search for lower electronic states, 2 runs (2 to 6 atoms): 60 to 80 s each on 8 vCPUs (AMD EPYC).", "ωB97M-V single point in our DFT code, with a search for lower electronic states (69 atoms): 72 s on one H100.", "r²SCAN+rVV10 single point of a molecule in our DFT code, with a search for lower electronic states (11 atoms): 85 s on 16 vCPUs (AMD EPYC).", "rev-vdW-DF2 single point of a molecule in our DFT code, with a search for lower electronic states (11 atoms): 42 s on 16 vCPUs (AMD EPYC).", "RPBE single point of a molecule in our DFT code, with a search for lower electronic states (11 atoms): 28 s on 16 vCPUs (Intel Xeon).", "HSE06-D3(BJ) single point of a molecule in our DFT code, with a search for lower electronic states (11 atoms): 176 s on 16 vCPUs (Intel Xeon).", "ωB97M-V single point of a molecule in our DFT code, with a search for lower electronic states (11 atoms): 151 s on 16 vCPUs (AMD EPYC).", "HSE06-D3(BJ) single point of a molecule in our DFT code, with a search for lower electronic states (3 atoms): 15 s on one H200.", "ωB97M-V single point of a molecule in our DFT code, with a search for lower electronic states (3 atoms): 23 s on one H200.", "r²SCAN+rVV10 single point of the bulk crystal in our DFT code, with a search for lower electronic states (3 atoms): 7 s on 16 vCPUs (AMD EPYC).", "rev-vdW-DF2 single point of the bulk crystal in our DFT code, with a search for lower electronic states (3 atoms): 6 s on 16 vCPUs (AMD EPYC).", "RPBE single point of the bulk crystal in our DFT code, with a search for lower electronic states (3 atoms): 6 s on 16 vCPUs (AMD EPYC).", "HSE06-D3(BJ) single point of the bulk crystal in our DFT code, with a search for lower electronic states (3 atoms): 14 s on one H100.", "ωB97M-V single point of the bulk crystal in our DFT code, with a search for lower electronic states (3 atoms): 23 s on one H200."]}